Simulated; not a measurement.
{"material": "amorphous Si₀.₈Y₀.₂O₁.₃₈N₀.₃₅ on GaN", "family": "amorphous insulators on GaN and silicon carbide", "design": {"channel": "GaN", "host": "Si", "guest": "Y", "share": 0.2, "nitrogen": 0.2}, "what": "band alignment of amorphous Si₀.₈Y₀.₂O₁.₃₈N₀.₃₅ on GaN(0001)", "method": "The line-up is the mean of 10 stacks in r²SCAN, and the insulator's edges are the median of 6 vibrating cells in dielectric-dependent PBE0. All were quenched with the learned potential PET-MAD. The channel's edges are HSE06's, with spin–orbit coupling. The code is our DFT code, but for the channel's lattice and spin–orbit shift and the permittivity, which are VASP's. The interfaces are abrupt, with no interlayer. A stack has a gap if r²SCAN gives it over 0.3 eV at its one k-point. The others are averaged in, and the barriers are unsound if they are the majority. The optical permittivity is from r²SCAN in VASP.", "check_against_measurements": {"summary": "Barriers for holes were compared with 18 photoemission values from three groups, mostly of simple oxides on GaN. A change of insulator within one group's values was 0.63 eV off, against 1.03 eV for predicting no change, but among the metal oxides alone it was hardly better than predicting no change. Barriers for electrons failed the same check (1.6 eV off, no better than no change), and oxynitrides, the interface's own dipole and the other properties are unchecked.", "properties": {"barrier for holes": {"bar": "missed, with an error in a change of 0.63 eV, where 0.5 was allowed and predicting no change gives 1.03", "least_change_taken_as_resolved": "0.65 eV"}}, "failed": {"barrier for electrons": "an error in a change of 1.63 eV, against a bar of 0.50 and 1.60 for predicting no change"}}, "known_limit": "Against 12 measured cases on GaN and SiC, ten of this method's conduction edges were within about 0.8 eV, as often high as low. MgO's was about 3 eV too low, and that of an oxide of Al and Ti 1.5 eV too high. So a change in the barrier for electrons between insulators was no better than predicting none.", "caveats": ["By our own rule, a cell is partly crystallised if its cations' strongest Bragg peak is over half a perfect crystal's. Glassy ones have 0.15 to 0.4 of it, and some lie between.", "The hybrid's gaps of these glasses can miss those of real films by about 2 eV either way. Silica's is 9.9 eV against a measured 8.9 (Afanas'ev and Stesmans, 2000), and MgO's barriers on GaN are 2.3 eV for holes and 0.1 for electrons, against a measured 1.2 and 2.8 (Supardan and colleagues, 2019)."], "against_photoemission": "This very pair wasn't compared. In the check's SiO₂ on GaN, the barrier for holes is within 0.1 eV of the median of 2 series of measurements (whose values span 1.2 eV). Nitrogen moves the valence edge, and this design may miss by another amount.", "percent_of_stacks_with_a_gap": 100.0, "channel_gap_ev": 3.154, "values": {"electron_barrier_ev": 3.357, "hole_barrier_ev": 0.257, "insulator_gap_ev": 6.768, "density_g_cm3": 2.965, "optical_permittivity": 2.775}, "standard_errors_of_sampling": {"electron_barrier_ev": 0.215, "hole_barrier_ev": 0.204, "insulator_gap_ev": 0.242, "density_g_cm3": 0.056, "optical_permittivity": 0.048}, "partly_crystallised_but_counted_with_the_rest": {"stacks": "0 of 10", "cells_of_the_glass": "0 of 6"}, "definitions": "The barrier for holes is the channel's valence edge less the insulator's, and that for electrons is the insulator's conduction edge less the channel's. By our own rule, the glass's valence edge passes over one filled level for every 20 anions, which in oxides usually puts it 0.2 to 0.7 eV under the highest, and with nitrogen can put it further. Its conduction edge passes over up to as many empty levels that are spread over fewer than ten atoms.", "run_times": ["r²SCAN and HSE06 on the channel's crystal in our DFT code (4 atoms): 11 s on 16 vCPUs (Intel Xeon).", "melt, quench and vibrations of the glass with PET-MAD, 6 runs (109 atoms): 800 to 2,280 s each on 4 vCPUs (AMD EPYC, Intel Xeon).", "r²SCAN relaxation of the glass in our DFT code, 6 runs (109 atoms): 178 to 402 s each on 16 vCPUs (AMD EPYC).", "levels of the glass in our DFT code, once with HSE06 and twice with dielectric-dependent PBE0, 6 runs (109 atoms): 219 to 388 s each on 16 vCPUs (AMD EPYC, Intel Xeon).", "melt and quench of the insulator on the channel with PET-MAD, 10 runs (299 atoms): 759 to 1,941 s each on 16 vCPUs (AMD EPYC, Intel Xeon).", "r²SCAN relaxation of the stack in our DFT code, 10 runs (389 atoms): 534 to 835 s each on 16 vCPUs (AMD EPYC)."]}